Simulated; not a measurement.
{"formula": "Na2YbMoO4(PO4)", "space_group": "Ibca", "property": "effective masses", "method": {"name": "r²SCAN without spin–orbit coupling or phonons, as the bare bands' conductivity masses, averaged over each edge's carriers at 300 K", "program": "The DFT code and BoltzTraP2 26.3.1"}, "notes": ["A carrier's mass is the harmonic mean over directions.", "The distance to the next band is the least at one k-point, among the states within 0.1 eV of the edge.", "A density-of-states mass is that of one band with both spins which would hold as many carriers.", "Spin–orbit coupling on its heavy atoms can change the masses markedly.", "The moments are held in their order, which a real crystal may have lost at 300 K. Another order, even of nearly the same energy, can halve or double a heavy mass.", "Values are capped at 50 mₑ. A heavier mass is only rough, and the interpolation's noise can make it far too light.", "Coordinates of k are in the reciprocal axes of the conventional cell.", "The remaining notes are on the crystal's structure and ground state.", "r²SCAN binds trivalent Yb too weakly, by about 0.6 eV for each Yb atom beyond its usual error, and divalent YbCl₂ by 0.4, in our tests against measurement. It also puts Yb's filled 4f levels too high, which narrows the gap of a compound of divalent Yb or closes it.", "Beside the open 4f shell of trivalent Ce, Eu or Yb, the gap in r²SCAN usually opens at the 4f levels, and was 4 to 8 times too narrow in our tests on five oxides.", "With spin–orbit coupling a gap in r²SCAN is usually too narrow, so it needn't be nearer the real one than the gap without.", "r²SCAN can choose the wrong magnetic order, or give one to a crystal that really has none."], "caution": "Some of these results are doubtful; see the notes after them.", "structure": {"cell": {"a": 6.806, "b": 12.002, "c": 17.918}, "sites": [["Na", "16f", 0.0085, 0.0577, 0.1535], ["Yb", "8d", 0.25, 0.3217, 0], ["Mo", "8e", 0, 0.25, 0.3231], ["P", "8d", 0.25, 0.0686, 0], ["O", "16f", 0.0422, 0.1302, 0.7694], ["O", "16f", 0.0737, 0.1487, 0.0079], ["O", "16f", 0.2116, 0.2256, 0.3797], ["O", "16f", 0.2375, 0.0078, 0.5684]], "relaxed_in": "r²SCAN", "starting_structure": "a calculated one from the Materials Project"}, "values": {"electron_mass_mₑ": "over 50", "electron_masses_by_direction_mₑ": {"along a": "over 50", "along b": "over 50", "along c": "over 50"}, "electron_density_of_states_mass_mₑ": 27, "effective_density_of_conduction_states_at_300_K_per_cm3": 3.5e+21, "conduction_bottom_at": "near k = (0.34, 0.3, 0.18)", "distance_to_the_next_conduction_band_of_its_spin_eV": 0.0, "distance_to_the_conduction_bottom_of_the_other_spin_eV": 3.14, "hole_mass_mₑ": 40, "hole_masses_by_direction_mₑ": {"along a": 22, "along b": 38, "along c": "over 50"}, "hole_density_of_states_mass_mₑ": 15, "effective_density_of_valence_states_at_300_K_per_cm3": 1.5e+21, "valence_top_at": "zone-boundary point k = (0, 0, 1)", "distance_to_the_next_valence_band_of_its_spin_eV": 0.0, "distance_to_the_valence_top_of_the_other_spin_eV": 0.35}, "ground_state": {"method": "r²SCAN", "program": "dft", "energy_above_hull_meV_per_atom": 14, "magnetic_order": "ferromagnetic", "kind_of_order_is_decided_in_this_method": false}, "notes_on_the_results": {"notes": ["The conduction band comes within 0.02 eV of its bottom at the zone-boundary point k = (0, 0, 1) too.", "Electrons, whose edge lies at a point near k = (0.34, 0.3, 0.18): 83 mₑ along a, 470 along b and 7000 along c, with a harmonic mean of 210. Their band comes within 0.02 eV of that edge at the zone-boundary point k = (0, 0, 1), where the gap counts as direct. Their density-of-states mass, that of one band with both spins which would hold as many carriers as all their valleys do, is 26.7 mₑ. Two bands of one spin meet at the edge, to within 5 meV. The other spin's edge lies about 3.14 eV higher.", "Holes, whose edge lies at the zone-boundary point k = (0, 0, 1): 21.5 mₑ along a, 38.0 along b and 720 along c, with a harmonic mean of 40.4. Their density-of-states mass, that of one band with both spins which would hold as many carriers as all their valleys do, is 15.5 mₑ. At the edge's own wavevector, the next band of its spin lies 0.03 eV lower. Among the states within 0.1 eV of the edge, that vertical distance falls to zero. The other spin's edge lies about 0.35 eV lower.", "The gap of these bands, 1.04 eV, is well under HSE06's, 4.99, so their edges may be other states than the real ones, or have other shapes.", "The remaining notes are on the crystal's structure and ground state.", "The magnetic order is undecided, since the lowest states are too close to rank with confidence.", "The ground state's band edges weren't searched for again with spin–orbit coupling, so its gap with that may be too wide."], "on_the_method": {"known_error": "We have no test on magnets or on bands as narrow as its electrons' and holes', whose masses depend strongly on the functional, and whose real carriers often hop as small polarons."}}, "run_times": {"this_property": ["r²SCAN single point with band energies, 7 runs (52 atoms, 72 k-points, spin-polarised): from 45 s (bands at 1 k-point) to 3.7 min (bands at 160 k-points) on 16 vCPUs, summing to 19 min.", "BoltzTraP2, band interpolation and Boltzmann transport (52 atoms, 24 bands, 67 irreducible k-points): 6 s on 4 vCPUs (AMD EPYC).", "Together these used 5.0 vCPU-hours."]}}